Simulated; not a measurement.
{"formula": "Rb3SrPu2O9", "space_group": "Cm", "property": "relaxed structure and formation energy", "method": {"name": "r²SCAN+U (U = 1 eV on Pu)", "program": "dft", "known_error": "On 18 oxides and halides of Np and Pu in our tests, each left out of the fit of its elements' energies, it missed measured formation enthalpies by 0.04 eV per atom on average, but, partly against estimated enthalpies, it put some halides 0.05 to 0.27 too low."}, "notes": ["A learned potential took the relaxation's first steps, and DFT finished it. No distortion of lower symmetry was looked for, except any that an order of spins or orbitals brings, so the crystal may be unstable against one.", "The values with spin–orbit coupling rest on a further run, with no atom moved and the spins started along c. All the others leave it out.", "The hull is built from a list of measured and predicted phases of these elements, in the same method. Most of those were relaxed by a learned potential and then loosely by DFT, which in a few left the potential's cell as it was.", "The energies of the metals with a U, and of O₂, F₂ and Cl₂, each have a shift that is fitted to measured formation enthalpies.", "The density takes Pu's mass number as 244.", "A label such as Rb1 counts that element's sites, in the structure's order.", "The formation energy is relative to bcc Rb, fcc Sr (ferromagnetic in r²SCAN, unlike the real metal; the moments lower that metal by about 8 meV per Sr atom), Pu's fitted energy and O₂'s fitted energy.", "Our list of phases has no other structure of this formula, so none was compared.", "The moments on plutonium are the spins alone, without the orbital moment, which opposes the spin and is usually as large or larger. The real moments on plutonium, and their order, may be quite different, or they may vanish.", "Plutonium has no stable isotope, so this crystal is radioactive.", "The formation energy isn't corrected for spin–orbit coupling.", "In our tests on NpO₂ and PuO₂, the gap in r²SCAN+U was 0.9 to 1.4 eV too narrow (against the measured gaps in McCleskey et al., J. Appl. Phys. 113, 013515, 2013).", "With spin–orbit coupling a gap in r²SCAN+U is usually too narrow, so it needn't be nearer the real one than the gap without.", "r²SCAN+U can choose the wrong magnetic order, or give one to a crystal that really has none.", "With a U, an order of the f orbitals can distort a crystal far more than it really does."], "caution": "Some of these results are doubtful; see the notes after them.", "structure": {"cell": {"a": 10.759, "b": 6.157, "c": 7.616, "beta": 90.03}, "sites": [["Rb", "2a", 0, 0, 0], ["Rb", "2a", 0.3322, 0, 0.6797], ["Rb", "2a", 0.6648, 0, 0.3378], ["Sr", "2a", 0.6653, 0, 0.8403], ["Pu", "2a", 0.3345, 0, 0.18], ["Pu", "2a", 0.998, 0, 0.4958], ["O", "2a", 0.1476, 0, 0.3434], ["O", "2a", 0.487, 0, 0.0334], ["O", "2a", 0.8536, 0, 0.6443], ["O", "4b", 0.0741, 0.2244, 0.6437], ["O", "4b", 0.258, 0.2227, 0.0316], ["O", "4b", 0.4134, 0.2502, 0.3431]], "relaxed_in": "r²SCAN+U (U = 1 eV on Pu)", "before_relaxation": {"source": "a calculated one from the Alexandria database", "space_group": "P-3m1", "cell": {"a": 6.234, "c": 7.687}, "sites": [["Rb", "1a", 0, 0, 0], ["Rb", "2d", "1/3", "2/3", 0.3397], ["Sr", "1b", 0, 0, 0.5], ["Pu", "2d", "1/3", "2/3", 0.8448], ["O", "3e", 0.5, 0, 0], ["O", "6i", 0.1843, 0.8157, 0.6953]]}}, "values": {"formation_energy_eV_per_atom": -2.485, "energy_above_hull_meV_per_atom": 46, "band_gap_eV": 1.13, "gap_is_direct": false, "least_direct_gap_eV": 1.2, "density_g_per_cm3": 6.43, "volume_Å3_per_atom": 16.82, "magnetic_order": "ferrimagnetic", "kind_of_order_is_decided_in_this_method": true, "net_moment_μB_per_formula_unit": 1.0, "band_gap_with_spin_orbit_eV": 0.92, "dimensions_of_bonding": 3, "is_polar": true, "nearest_neighbours_Å": {"Pu–O": 1.92, "Sr–O": 2.42, "Rb–O": 3.0}, "neighbours": {"Rb1 and Rb2": "12 O at 3.06 to 3.24 Å [RbO₁₂ cuboctahedron]", "Rb3": "12 O at 3.00 to 3.11 Å [RbO₁₂ cuboctahedron]", "Sr": "6 O at 2.42 to 2.52 Å [SrO₆ octahedron, angles 87 to 93°]", "Pu1": "6 O at 1.96 to 2.36 Å [PuO₆ octahedron, uneven bonds]", "Pu2": "6 O at 1.92 to 2.13 Å [PuO₆ octahedron, uneven bonds]", "O1": "2 Pu at 1.98 and 2.36 Å (176° apart) and 4 Rb (1 at 3.06, 2 at 3.08 and 1 at 3.24 Å)", "O2, O3, O4 and O5": "1 Pu at 1.92 to 1.98 Å, 1 Sr at 2.42 to 2.52 Å and 4 Rb at 3.00 to 3.17 Å", "O6": "2 Pu at 2.13 and 2.15 Å (177° apart) and 4 Rb at 3.09 to 3.17 Å"}, "shortest_distances_of_other_pairs_Å": {"Rb–Pu": 3.75, "Rb–Sr": 3.76}, "lowest_mixture_of_other_formulas": [{"formula": "Rb2PuO4", "space_group": "I4/mmm", "share_of_atoms": 0.622, "formation_energy_eV_per_atom": -2.441, "structure_is_from": "the Materials Project"}, {"formula": "Sr2PuO5", "space_group": "P2_1/c", "share_of_atoms": 0.178, "formation_energy_eV_per_atom": -3.068, "structure_is_by_analogy": true}, {"formula": "SrPuO4", "space_group": "Pbcm", "share_of_atoms": 0.133, "formation_energy_eV_per_atom": -2.991, "structure_is_by_analogy": true}, {"formula": "RbO2", "space_group": "I4/mmm", "share_of_atoms": 0.067, "formation_energy_eV_per_atom": -1.022, "structure_is_from": "the Materials Project"}], "energy_above_that_mixture_meV_per_atom": 46}, "notes_on_the_results": {"notes": ["The crystal's relaxation began in space group P-3m1 with 15 atoms in the primitive cell, and didn't keep that symmetry.", "Through its 6 O, Sr shares corners with 6 Pu. Through its 6 O, each Pu shares corners with 3 Sr and 3 Pu (Pu–O–Pu 176 to 177°). That count leaves out Rb.", "Occupations of the f shells' natural orbitals, out of 1 for each spin, with U = 1 eV on Pu: Pu1, majority 0.99, 0.98, 0.49, 0.47, 0.30, 0.25, 0.20 and minority 0.27, 0.25, 0.21, 0.16, 0.15, 0.10, 0.00; Pu2, majority 0.99, 0.54, 0.49 × 2, 0.25, 0.24, 0.22 and minority 0.39, 0.31, 0.30, 0.22, 0.21 × 2, 0.00. These 5f orbitals are found without spin–orbit coupling, which would mix them, so the real states are combinations of them.", "The electrons with a U may settle in several states, and this is the lowest that a search found in this cell. The orbitals with a U have less symmetry than the starting structure, and the atoms were free to follow.", "The band gap is indirect, from the zone-boundary point k = (1, 0, 0) to Γ. Both edges of the gap belong to the majority spin. The least direct gap within one spin lies at the zone-boundary point k = (1, 0, −0.5). Here k is in the reciprocal axes of the conventional cell."]}, "run_times": {"relaxation_and_ground_state": ["The learned potential PET-OMat, first guess at the structure, which DFT may not use (15 atoms): 7 s on 4 vCPUs (AMD EPYC).", "r²SCAN+U single point, 14 runs (15 atoms): from 21 s (36 k-points, light settings) to 1.8 min (36 k-points, spin-polarised) on 4 vCPUs (Intel Xeon), summing to 13 min.", "r²SCAN+U single point, 13 runs (spin-polarised): from 16 s (30 atoms, 16 k-points, light settings) to 1.9 min (15 atoms, 144 k-points) on 16 vCPUs (Intel Xeon), summing to 9.8 min.", "r²SCAN+U search for the lowest filling of the orbitals, 3 runs (15 atoms, spin-polarised, light settings): from 43 s (16 k-points) to 5.5 min (18 k-points) on 4 vCPUs (Intel Xeon), summing to 11 min.", "r²SCAN+U relaxation, 3 runs (15 atoms, spin-polarised): from 3.2 min (72 k-points, 11 steps) to 8.3 min (100 k-points, 16 steps) on 16 vCPUs (Intel Xeon), summing to 15 min.", "r²SCAN+U single point with band energies, 4 runs (15 atoms, spin-polarised): from 36 s (36 k-points, bands at 16 k-points) to 1.7 min (144 k-points, bands at 17 k-points) on 16 vCPUs (Intel Xeon), summing to 5.4 min.", "r²SCAN+U+SOC single point with band energies, 2 runs (15 atoms, 36 k-points): 2.5 min (bands at 16 k-points) and 18 min (with a search for the band edges over many further k-points) on 16 vCPUs (Intel Xeon).", "Together these used 15 vCPU-hours."]}}